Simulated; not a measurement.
{"formula": "K3CaIr2O9", "space_group": "P6_3/mmc", "property": "electric field gradients and quadrupole couplings", "method": {"name": "r²SCAN", "program": "dft", "known_error": "These runs use the DFT code's usual PAW data, as the ground state did."}, "notes": ["The gradients are for atoms at rest. Vzz is the tensor's principal value of largest size. A coupling is the size of eQVzz/h, for the isotope's tabulated quadrupole moment Q (Stone, IAEA, INDC(NDS)-0833, 2021). A site's number counts its element's sites in the structure's order.", "Spin–orbit coupling is left out, which can move the gradients at and beside Ir. In our tests it moved some heavy elements' by next to nothing, and Bi's in Bi₂Se₃ by over half.", "The gradients are those of the magnetic state, whose order, uneven filling of the orbitals or slight distortion can give a site a gradient or an asymmetry that the structure's symmetry forbids. Where it makes a site's atoms differ, the largest is given. An NQR line leaves out the hyperfine field of that order, which would split it.", "The gradient at Ir depends on how its open d shell is filled, which spin–orbit coupling, left out here, can change. In our tests on four salts of Fe with nearly degenerate d orbitals, the splittings were mostly 1.6 to 3 times too large.", "The remaining notes are on the crystal's structure and ground state.", "Without a U, r²SCAN can turn an insulating oxide or halide with moments into a metal.", "The magnetic orders were compared without spin–orbit coupling, which is strong on Ir, and can change which is lowest.", "r²SCAN can give a metal moments that are too large, or that the real one lacks, and can choose the wrong order."], "values": {"sites": {"K1": {"Vzz_1e21_V_per_m2": 0.6, "asymmetry": 0.0, "isotope": "39K", "quadrupole_coupling_size_MHz": 0.871, "highest_NQR_line_MHz": 0.436}, "K2": {"Vzz_1e21_V_per_m2": 0.14, "asymmetry": 0.0, "isotope": "39K", "quadrupole_coupling_size_MHz": 0.202, "highest_NQR_line_MHz": 0.101}, "Ca": {"Vzz_1e21_V_per_m2": 0.53, "asymmetry": 0.0, "isotope": "43Ca", "quadrupole_coupling_size_MHz": 0.527, "highest_NQR_line_MHz": 0.113}, "Ir": {"Vzz_1e21_V_per_m2": -8.2, "asymmetry": 0.0, "Vzz_axis": "along c", "isotope": "191Ir", "quadrupole_coupling_size_MHz": 162, "highest_NQR_line_MHz": 80.9}, "O1": {"Vzz_1e21_V_per_m2": -8.54, "asymmetry": 0.21, "isotope": "17O", "quadrupole_coupling_size_MHz": 5.28, "highest_NQR_line_MHz": 1.57}, "O2": {"Vzz_1e21_V_per_m2": 5.98, "asymmetry": 0.38, "isotope": "17O", "quadrupole_coupling_size_MHz": 3.7, "highest_NQR_line_MHz": 1.08}}}, "structure": {"cell": {"a": 5.967, "c": 14.483}, "sites": [["K", "2b", 0, 0, 0.25], ["K", "4f", "1/3", "2/3", 0.1073], ["Ca", "2a", 0, 0, 0], ["Ir", "4f", "1/3", "2/3", 0.6541], ["O", "6h", 0.5265, 0.053, 0.25], ["O", "12k", 0.1803, 0.3606, 0.5898]], "relaxed_in": "r²SCAN", "starting_structure": "a guess, made by putting other elements into another crystal's structure, and relaxing or resizing it with learned potentials"}, "ground_state": {"method": "r²SCAN", "program": "dft", "energy_above_hull_meV_per_atom": 0, "magnetic_order": "antiferromagnetic"}, "notes_on_the_results": {"notes": ["By Löwdin's projections in the DFT code, Ir's d orbitals hold 6.54 electrons, and dxy + dx²−y² − (dxz + dyz)/2 − dz² is −0.07, with z along the axis of Vzz. These counts move charge from anions to cations, so they compare only between sites with like neighbours, and to about 0.03 electron. A positive imbalance makes Vzz more positive, but uneven p orbitals, which aren't counted, often outweigh it.", "The gradient at Ir is less sure than the known error says.", "At K1, K2, Ca, O1 and O2, a coarser mesh of k-points may change the gradient by up to a quarter, or by 0.04 × 10²¹ V/m² where it is small.", "The remaining notes are on the crystal's structure and ground state.", "The crystal's relaxation began in space group C2/c with 30 atoms in the primitive cell, and ended within 0.03 Å of the higher symmetry of space group P6_3/mmc.", "We don't give the band gap with spin–orbit coupling, which is in doubt."]}, "run_times": {"this_property": ["r²SCAN single point with electric field gradients (30 atoms, 240 k-points, spin-polarised): 4.6 min on 16 vCPUs (Intel Xeon).", "r²SCAN single point with electric field gradients on a coarser k-mesh as a check (30 atoms, 120 k-points, spin-polarised): 3.2 min on 16 vCPUs (Intel Xeon).", "r²SCAN single point (30 atoms, 240 k-points, spin-polarised): 4.7 min on 16 vCPUs (Intel Xeon).", "Together these used 3.3 vCPU-hours."]}}